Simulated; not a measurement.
{"series": "Mo((CH3)3CN)2* → Mo(CH3C(CH2)(CH3)N)((CH3)3CN)* + H*, on the clean faces of conductors", "what_changes": "the face", "about": "These values are gathered from the members' own records, and the series may have further members that aren't given here. A pair of members is compared in the methods that have both. The methods disagree on it if two put it in opposite orders, each by more than any stated margin, and it's otherwise too close to tell if one is within that margin. Signs are counted likewise. A percentage is null where the mean size is within the margin. Agreement between methods doesn't show that they're right.", "quantities": [{"quantity": "the reaction's energy, in eV", "methods_and_checks": ["Plane-wave PAW DFT. rev-vdW-DF2 made the structures and vibrations, from starts that learned potentials proposed, and r²SCAN+rVV10, optB88-vdW and RPBE are single points on those structures. optB88-vdW is close kin to rev-vdW-DF2, so their agreement shows little, and RPBE has no dispersion, so it binds large fragments too weakly. A star marks what is adsorbed. Each fragment is alone in its cell on a clean face, where a film that grows is crowded and rough. Energies are electronic, with no zero-point energy unless they say so. Against 9 binding energies of H, O and small molecules on Ru, Rh and Ir, derived from measurements, the mean absolute error was 0.33 eV (29% of the mean size) in rev-vdW-DF2, 0.49 (43%) in r²SCAN+rVV10, 0.33 (29%) in optB88-vdW and 0.29 (25%) in RPBE. In rev-vdW-DF2, all of them were too strong. RPBE's error is mostly that of NH₃ and two alkanes, which it binds too weakly or not at all. In rev-vdW-DF2, 7 differences between them of over 0.2 eV (0.61 on average) were 25% off, and 100% had the right sign. So rev-vdW-DF2 missed our pass mark (0.2 eV and 25%, with differences under 50% off and 85% right in sign). Trends between faces are barely tested. No measured case had a halogen, a precursor or a large ligand, or was on Mo or a compound. In all 26 whole reactions that were checked against tabulated enthalpies (of metal halides, carbonyls and RuO₄), all four methods put the way from the gaseous precursor to the film too far uphill, by a mean 1.6 to 1.9 eV a molecule (47% to 57% of the mean size). Their spread doesn't show this error, and how it's shared among the steps is unknown."], "members": [{"member": "Mo(110)", "note": "Mo((CH3)3CN)2* has a ligand that touches its Mo only by another atom than the usual N, which is 3.46 Å away. Mo(CH3C(CH2)(CH3)N)((CH3)3CN)* has a ligand that touches its Mo only by another atom than the usual N, which is 3.43 Å away.", "rev-vdW-DF2": -0.7, "r²SCAN+rVV10": -0.75, "optB88-vdW": -0.62, "RPBE": -0.53}, {"member": "Mo(111)", "rev-vdW-DF2": -0.08, "r²SCAN+rVV10": -0.1, "optB88-vdW": -0.09, "RPBE": -0.04}, {"member": "Mo(321)", "rev-vdW-DF2": -1.01, "r²SCAN+rVV10": -1.12, "optB88-vdW": -0.96, "RPBE": -0.99}, {"member": "Mo₃Si(110)", "rev-vdW-DF2": 0.49, "r²SCAN+rVV10": 0.48, "optB88-vdW": 0.67, "RPBE": 0.77}, {"member": "Mo₅Si₃(110)", "rev-vdW-DF2": -0.61, "r²SCAN+rVV10": -0.75, "optB88-vdW": -0.54, "RPBE": -0.65}, {"member": "hexagonal MoSi₂(10-11)", "rev-vdW-DF2": -0.51, "r²SCAN+rVV10": -0.62, "optB88-vdW": -0.48, "RPBE": -0.47}, {"member": "tetragonal MoSi₂(110)", "rev-vdW-DF2": 0.31, "r²SCAN+rVV10": 0.41, "optB88-vdW": 0.28, "RPBE": 0.47}, {"member": "tetragonal MoSi₂(112)", "rev-vdW-DF2": -0.51, "r²SCAN+rVV10": -0.45, "optB88-vdW": -0.54, "RPBE": -0.85}, {"member": "β-Mo₂N(001)", "note": "Mo((CH3)3CN)2* had the program's warning on its electronic state: density in vacuum. Mo(CH3C(CH2)(CH3)N)((CH3)3CN)* had the program's warning on its electronic state: density in vacuum.", "rev-vdW-DF2": 0.0, "r²SCAN+rVV10": 0.04, "optB88-vdW": 0.06, "RPBE": 0.2}], "agreement": {"margin": 0.05, "all methods but RPBE": {"on_each_member's_sign": {"agree": 8, "disagree": 0, "too_close_to_tell": 1}, "on_each_pair's_order": {"agree": 33, "disagree": 1, "too_close_to_tell": 2}}, "all methods": {"on_each_member's_sign": {"agree": 7, "disagree": 0, "too_close_to_tell": 2}, "on_each_pair's_order": {"agree": 32, "disagree": 4}}, "r²SCAN+rVV10 against rev-vdW-DF2": {"on_each_member's_sign": {"agree": 8, "disagree": 0, "too_close_to_tell": 1}, "on_each_pair's_order": {"agree": 34, "disagree": 0, "too_close_to_tell": 2}, "mean_difference": -0.0267, "mean_absolute_difference_as_percent_of_the_mean_size": 15.2, "mean_absolute_difference_in_changes_between_members_as_percent_of_their_mean_size": 16.9}, "optB88-vdW against rev-vdW-DF2": {"on_each_member's_sign": {"agree": 8, "disagree": 0, "too_close_to_tell": 1}, "on_each_pair's_order": {"agree": 34, "disagree": 0, "too_close_to_tell": 2}, "mean_difference": 0.0444, "mean_absolute_difference_as_percent_of_the_mean_size": 12.8, "mean_absolute_difference_in_changes_between_members_as_percent_of_their_mean_size": 12.7}, "RPBE against rev-vdW-DF2": {"on_each_member's_sign": {"agree": 7, "disagree": 0, "too_close_to_tell": 2}, "on_each_pair's_order": {"agree": 32, "disagree": 3, "too_close_to_tell": 1}, "mean_difference": 0.0589, "mean_absolute_difference_as_percent_of_the_mean_size": 30.6, "mean_absolute_difference_in_changes_between_members_as_percent_of_their_mean_size": 33.9}}}, {"quantity": "the barrier, as the rise from the reactants to the highest of them, the top and the products, in eV", "methods_and_checks": ["Plane-wave PAW DFT. rev-vdW-DF2 made the structures and vibrations, from starts that learned potentials proposed, and r²SCAN+rVV10, optB88-vdW and RPBE are single points on those structures. optB88-vdW is close kin to rev-vdW-DF2, so their agreement shows little, and RPBE has no dispersion, so it binds large fragments too weakly. A star marks what is adsorbed. Each fragment is alone in its cell on a clean face, where a film that grows is crowded and rough. Energies are electronic, with no zero-point energy unless they say so. Against 15 barriers of small molecules on Ru, Rh, Ir and NiAl, derived from measurements (three are those of functionals that match molecular beams, one of them RPBE), the mean absolute error was 0.41 eV (46% of the mean size) in rev-vdW-DF2, 0.50 (55%) in r²SCAN+rVV10, 0.35 (39%) in optB88-vdW and 0.16 (18%) in RPBE. On average rev-vdW-DF2 put the 7 from the gas 0.56 eV (77%) too low, the 5 splittings on the surface 0.29 eV (31%) too low and the 3 recombinations 0.28 eV (22%) too high. In rev-vdW-DF2, 29 differences between them of over 0.2 eV (0.87 on average) were 58% off, and 86% had the right sign. So rev-vdW-DF2 missed our pass mark (0.2 eV and 25%, with differences under 50% off and 85% right in sign). RPBE met it. Trends between faces are barely tested. No measured case had a halogen, a precursor or a large ligand, or was on Mo or a silicide. In all 26 whole reactions that were checked against tabulated enthalpies (of metal halides, carbonyls and RuO₄), all four methods put the way from the gaseous precursor to the film too far uphill, by a mean 1.6 to 1.9 eV a molecule (47% to 57% of the mean size). Their spread doesn't show this error, and how it's shared among the steps is unknown."], "members": [{"member": "Mo(110)", "note": "Mo((CH3)3CN)2* has a ligand that touches its Mo only by another atom than the usual N, which is 3.46 Å away. Mo(CH3C(CH2)(CH3)N)((CH3)3CN)* has a ligand that touches its Mo only by another atom than the usual N, which is 3.43 Å away.", "rev-vdW-DF2": 0.64, "r²SCAN+rVV10": 0.65, "optB88-vdW": 0.74, "RPBE": 0.79}, {"member": "Mo(111)", "rev-vdW-DF2": 0.75, "r²SCAN+rVV10": 0.83, "optB88-vdW": 0.82, "RPBE": 0.85}, {"member": "Mo(321)", "rev-vdW-DF2": 0.49, "r²SCAN+rVV10": 0.53, "optB88-vdW": 0.55, "RPBE": 0.5}, {"member": "Mo₃Si(110)", "rev-vdW-DF2": 0.99, "r²SCAN+rVV10": 1.06, "optB88-vdW": 1.11, "RPBE": 1.13}, {"member": "Mo₅Si₃(110)", "rev-vdW-DF2": 1.5, "r²SCAN+rVV10": 1.62, "optB88-vdW": 1.55, "RPBE": 1.29}, {"member": "hexagonal MoSi₂(10-11)", "rev-vdW-DF2": 1.36, "r²SCAN+rVV10": 1.42, "optB88-vdW": 1.44, "RPBE": 1.47}, {"member": "tetragonal MoSi₂(110)", "rev-vdW-DF2": 1.52, "r²SCAN+rVV10": 1.63, "optB88-vdW": 1.62, "RPBE": 1.89}, {"member": "tetragonal MoSi₂(112)", "rev-vdW-DF2": 1.78, "r²SCAN+rVV10": 1.89, "optB88-vdW": 1.87, "RPBE": 1.76}, {"member": "β-Mo₂N(001)", "note": "Mo((CH3)3CN)2* had the program's warning on its electronic state: density in vacuum. Mo(CH3C(CH2)(CH3)N)((CH3)3CN)* had the program's warning on its electronic state: density in vacuum.", "rev-vdW-DF2": 0.84, "r²SCAN+rVV10": 0.93, "optB88-vdW": 0.9, "RPBE": 1.0}], "agreement": {"margin": 0.05, "all methods but RPBE": {"on_each_member's_sign": {"agree": 9, "disagree": 0}, "on_each_pair's_order": {"agree": 35, "disagree": 0, "too_close_to_tell": 1}}, "all methods": {"on_each_member's_sign": {"agree": 9, "disagree": 0}, "on_each_pair's_order": {"agree": 33, "disagree": 2, "too_close_to_tell": 1}}, "r²SCAN+rVV10 against rev-vdW-DF2": {"on_each_member's_sign": {"agree": 9, "disagree": 0}, "on_each_pair's_order": {"agree": 35, "disagree": 0, "too_close_to_tell": 1}, "mean_difference": 0.0767, "mean_absolute_difference_as_percent_of_the_mean_size": 7.0, "mean_absolute_difference_in_changes_between_members_as_percent_of_their_mean_size": 7.8}, "optB88-vdW against rev-vdW-DF2": {"on_each_member's_sign": {"agree": 9, "disagree": 0}, "on_each_pair's_order": {"agree": 35, "disagree": 0, "too_close_to_tell": 1}, "mean_difference": 0.0811, "mean_absolute_difference_as_percent_of_the_mean_size": 7.4, "mean_absolute_difference_in_changes_between_members_as_percent_of_their_mean_size": 5.1}, "RPBE against rev-vdW-DF2": {"on_each_member's_sign": {"agree": 9, "disagree": 0}, "on_each_pair's_order": {"agree": 33, "disagree": 2, "too_close_to_tell": 1}, "mean_difference": 0.09, "mean_absolute_difference_as_percent_of_the_mean_size": 12.9, "mean_absolute_difference_in_changes_between_members_as_percent_of_their_mean_size": 32.4}}}]}